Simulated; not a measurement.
{"material": "amorphous SiO₂/largely crystalline HfO₂ with an oxide layer of 75% Nb and 25% Zr", "family": "dipole layers between amorphous silica and largely crystalline hafnia", "design": {"dopant": "Nb", "codopant": "Zr", "share": 25}, "added_cations_1e14_per_cm2": {"Nb": 5.44, "Zr": 1.81}, "method": "Learned potentials made this structure. NEP89 quenched the two films, and PET-MAD relaxed them, and then, with every mass set to 25 u, melted the middle of the stack at 5000 K, held it at 3200 K for 4.5 ps, cooled it to 1400 K in 9 ps and then to 100 K, and relaxed it. r²SCAN at 500 eV (PAW, Γ point, dipole correction) then relaxed it for up to 12 steps, towards 0.12 eV/Å. Atoms tagged 0 stayed where the potentials put them, and those tagged 2 moved as one body. The undoped stacks' and crystalline oxides' values were calculated beforehand in the DFT code, with the same PAW files. A threshold shift is the vacuum step of a blank, which is the same stack with a layer of HfO₂, less this stack's.", "check_against_measurements": "This method missed its check: for six elements, differences between mean shifts were 0.32 V off, where 0.25 was allowed and predicting no change gives 0.44. That supports a large change's direction, and not its size. The other quantities are unchecked. No measured shift was compared for Nb. No measured shift was compared for Zr.", "limits": "There is no silicon channel, gate metal or fixed charge, and the layer was put at the interface by hand. The potentials have no explicit long-range electrostatics. PET-MAD's energies favour large dipoles more than r²SCAN's do, so it probably exaggerates differences between layers. The slab's free faces can set its gap. The melt's height is fixed by an assumed volume for each oxide, which the added thickness mostly repeats.", "note": "This is one small glass. Its step scatters from glass to glass by 0.6 to 1.2 V, depending on the layer, so only the mean of many is a prediction. A state's shares are as the DFT code divides it among the atoms, and another division would give other shares.", "zero_of_the_shifts": "The blank only adds HfO₂ to HfO₂, which should shift nothing, yet its vacuum step lies 0.26 ± 0.05 V from that of the stack with no layer, for an unknown cause. So the zero of these shifts is unsure by about that much, and those from the blank were mostly more negative than the measured ones. This layer's mean shift is negative from the blank and positive from the stack with no layer, so the calculation doesn't show which way it moves a threshold.", "threshold_shift_of_all_cells_V": {"mean": -0.156, "standard_error": 0.06, "cells": 126, "mean_from_the_stack_with_no_layer": 0.112}, "r2SCAN": {"vacuum_step_hafnia_less_silica_eV": -1.076, "slab_gap_eV": 3.393, "highest_filled_state_shares": {"O": 0.95, "Si": 0.0, "Hf": 0.05, "Nb": 0.0, "Zr": 0.0}, "lowest_empty_state_shares": {"O": 0.3, "Si": 0.0, "Hf": 0.04, "Nb": 0.65, "Zr": 0.01}, "threshold_shift_V": -0.619, "largest_force_left_eV_per_angstrom": 0.062, "dopants": {"Nb": {"effective_coordination_number": 4.62, "oxygen_bond_angstrom": 1.912, "share_of_its_oxygens_on_Si": 0.12, "share_of_its_oxygens_on_Hf": 0.58}, "Zr": {"effective_coordination_number": 5.96, "oxygen_bond_angstrom": 2.116, "share_of_its_oxygens_on_Si": 0.0, "share_of_its_oxygens_on_Hf": 0.62}}, "Si_O_Si_bridges": 46, "oxygens_on_one_Si": 4, "O_O_bonds": 0}, "structure_from_the_learned_potentials": {"cell_angstrom": [10.5, 10.5, 30.0], "elements": "O O O O O Si Si O O O O O O O Si O O Si O O O Si Si Si Si O O Si O O O Si O Si O O O O O O O Si O O O Si O Si O O Si Si O O Si O Si O O Si Si O O O Si O Si O O Si O Si O O O O Hf Hf O Hf Hf O O O O O O O O Hf O O Hf Hf O Hf O Hf Hf O O O Hf O Hf Hf O Hf O Hf O O O O Hf O Hf Hf O Hf O Hf O Hf O O O O O O O O O O O O O O O Hf Hf Hf O O O O O O O Nb O O Nb O O O O O Nb O Zr O Zr O Nb O O O Nb Nb O", "tags": "000100001100000111100001011101001111100100100110101111101101001110011110211212212211111222212122211111211222112122121222111211122212112221212112111111111111111111111111111", "positions_angstrom": [[8.595, 2.858, 5.391], [7.49, 2.323, 7.701], [4.572, 2.184, 7.985], [3.654, 7.085, 12.545], [8.938, 7.068, 8.642], [7.246, 3.088, 6.292], [4.482, 1.883, 6.396], [7.182, 4.684, 6.574], [7.871, 2.887, 11.83], [4.563, 0.205, 9.707], [0.291, 10.341, 8.055], [3.583, 8.041, 5.939], [9.866, 8.601, 6.349], [5.073, 6.066, 6.503], [10.054, 2.414, 5.993], [9.93, 4.428, 11.745], [1.56, 5.716, 12.272], [4.872, 1.764, 9.505], [3.923, 2.731, 10.399], [5.875, 2.416, 5.712], [7.478, 7.368, 6.54], [3.532, 6.531, 6.543], [8.811, 2.454, 8.623], [3.419, 8.662, 12.174], [6.568, 6.095, 7.077], [8.803, 3.77, 9.491], [2.054, 0.315, 10.285], [3.926, 2.817, 12.028], [2.935, 6.519, 8.063], [3.321, 5.401, 10.293], [10.207, 0.818, 5.655], [3.209, 9.513, 6.526], [3.698, 4.315, 12.583], [9.146, 8.405, 11.456], [0.376, 1.299, 12.169], [2.846, 1.701, 12.51], [9.017, 1.153, 9.54], [2.65, 5.409, 5.729], [6.499, 6.269, 8.698], [6.364, 1.824, 10.147], [4.184, 0.282, 6.151], [2.167, 3.931, 6.27], [0.874, 5.54, 9.708], [8.343, 9.506, 8.168], [10.048, 2.59, 7.603], [7.704, 6.705, 9.73], [5.402, 2.425, 12.513], [9.527, 10.202, 9.065], [7.699, 5.502, 10.842], [0.786, 3.398, 5.567], [3.13, 5.669, 11.903], [1.81, 0.576, 11.888], [9.882, 9.421, 10.426], [3.347, 8.553, 10.557], [0.344, 5.7, 11.24], [2.064, 4.099, 7.904], [3.209, 9.852, 9.625], [2.088, 9.589, 12.583], [1.741, 9.798, 5.931], [8.506, 4.117, 11.022], [8.673, 8.107, 7.373], [3.147, 9.31, 8.129], [10.012, 7.044, 11.447], [4.63, 9.593, 12.663], [5.793, 10.151, 13.642], [3.262, 2.797, 5.865], [2.335, 5.307, 8.975], [7.703, 8.002, 10.748], [6.881, 0.36, 12.534], [6.676, 1.79, 11.752], [3.344, 5.475, 15.341], [0.245, 10.005, 6.465], [3.976, 2.732, 24.543], [2.257, 0.876, 18.906], [8.691, 2.524, 14.191], [1.534, 2.732, 24.603], [8.942, 1.21, 20.414], [2.683, 4.481, 24.178], [9.183, 7.981, 22.589], [1.118, 9.708, 19.384], [0.095, 6.23, 23.079], [9.224, 9.736, 24.539], [5.09, 6.193, 20.867], [1.901, 4.466, 19.162], [8.256, 7.839, 15.511], [7.746, 6.306, 20.534], [2.548, 9.72, 20.834], [9.223, 2.735, 24.541], [6.782, 2.733, 24.596], [2.682, 0.981, 24.177], [6.463, 0.983, 22.778], [3.071, 3.522, 16.836], [7.929, 4.482, 24.17], [3.569, 4.477, 20.471], [1.534, 9.729, 24.602], [0.097, 2.733, 23.073], [9.186, 0.989, 22.585], [1.044, 2.54, 19.158], [3.602, 0.984, 20.511], [7.399, 1.052, 19.031], [5.294, 8.086, 19.123], [7.736, 9.526, 20.333], [2.682, 7.98, 24.179], [4.967, 0.915, 19.013], [1.16, 6.328, 19.234], [5.345, 6.233, 23.069], [6.459, 4.483, 22.779], [7.93, 7.982, 24.171], [8.308, 2.448, 16.734], [6.245, 2.765, 19.166], [3.935, 0.983, 22.591], [10.29, 8.062, 18.885], [6.783, 6.234, 24.594], [3.976, 9.735, 24.548], [8.992, 7.939, 20.482], [3.934, 7.987, 22.592], [3.743, 7.984, 20.49], [7.932, 0.983, 24.168], [1.211, 0.982, 22.787], [0.098, 9.73, 23.072], [10.359, 6.257, 20.94], [8.888, 4.526, 20.424], [5.019, 2.798, 20.832], [5.345, 2.733, 23.07], [9.46, 3.052, 19.066], [6.012, 3.886, 14.958], [10.439, 2.667, 21.02], [1.209, 4.484, 22.792], [1.536, 6.23, 24.609], [3.978, 6.233, 24.545], [10.307, 9.63, 20.97], [6.784, 9.734, 24.597], [0.159, 0.665, 14.741], [5.091, 9.791, 20.923], [9.18, 4.489, 22.586], [3.932, 4.487, 22.589], [9.224, 6.232, 24.55], [7.687, 2.874, 20.783], [1.211, 7.977, 22.79], [6.791, 2.14, 15.442], [5.344, 9.734, 23.073], [6.261, 6.227, 19.089], [1.108, 6.113, 17.021], [6.461, 7.984, 22.78], [9.058, 5.33, 16.113], [7.751, 7.457, 18.056], [8.07, 0.098, 15.337], [0.532, 3.294, 17.152], [6.262, 9.584, 17.29], [9.238, 3.887, 17.303], [9.756, 5.499, 18.658], [0.966, 3.674, 14.516], [6.189, 9.957, 19.211], [7.397, 4.468, 18.689], [4.836, 4.634, 18.793], [9.15, 8.991, 12.971], [6.045, 8.786, 14.568], [5.764, 2.679, 17.149], [9.442, 9.608, 14.816], [10.439, 8.752, 16.148], [4.879, 4.48, 16.427], [5.487, 0.801, 14.706], [9.553, 7.079, 17.03], [10.304, 0.75, 18.997], [6.561, 8.06, 16.258], [5.698, 6.443, 16.839], [2.342, 8.039, 18.943], [2.592, 6.284, 20.739], [10.406, 2.258, 13.816], [1.859, 4.623, 16.003], [2.529, 2.679, 20.675]]}, "structure_after_r2SCAN": {"cell_angstrom": [10.5, 10.5, 30.0], "elements": "O O O O O Si Si O O O O O O O Si O O Si O O O Si Si Si Si O O Si O O O Si O Si O O O O O O O Si O O O Si O Si O O Si Si O O Si O Si O O Si Si O O O Si O Si O O Si O Si O O O O Hf Hf O Hf Hf O O O O O O O O Hf O O Hf Hf O Hf O Hf Hf O O O Hf O Hf Hf O Hf O Hf O O O O Hf O Hf Hf O Hf O Hf O Hf O O O O O O O O O O O O O O O Hf Hf Hf O O O O O O O Nb O O Nb O O O O O Nb O Zr O Zr O Nb O O O Nb Nb O", "tags": "000100001100000111100001011101001111100100100110101111101101001110011110211212212211111222212122211111211222112122121222111211122212112221212112111111111111111111111111111", "positions_angstrom": [[8.595, 2.858, 5.391], [7.49, 2.323, 7.701], [4.572, 2.184, 7.985], [3.792, 6.937, 12.506], [8.938, 7.068, 8.642], [7.246, 3.088, 6.292], [4.482, 1.883, 6.396], [7.182, 4.684, 6.574], [7.862, 2.909, 11.869], [4.752, 0.128, 9.615], [0.291, 10.341, 8.055], [3.583, 8.041, 5.939], [9.866, 8.601, 6.349], [5.073, 6.066, 6.503], [10.054, 2.414, 5.993], [9.972, 4.404, 11.713], [1.635, 5.663, 12.241], [4.933, 1.719, 9.478], [3.918, 2.572, 10.413], [5.875, 2.416, 5.712], [7.478, 7.368, 6.54], [3.532, 6.531, 6.543], [8.811, 2.454, 8.623], [3.622, 8.522, 12.162], [6.568, 6.095, 7.077], [8.79, 3.76, 9.503], [2.241, 0.19, 10.285], [3.967, 2.665, 12.034], [2.935, 6.519, 8.063], [3.356, 5.3, 10.26], [10.207, 0.818, 5.655], [3.209, 9.513, 6.526], [3.738, 4.177, 12.543], [9.22, 8.384, 11.432], [0.5, 1.093, 12.082], [2.897, 1.558, 12.572], [9.02, 1.151, 9.545], [2.65, 5.409, 5.729], [6.499, 6.269, 8.698], [6.416, 1.871, 10.121], [4.184, 0.282, 6.151], [2.167, 3.931, 6.27], [0.892, 5.556, 9.7], [8.343, 9.506, 8.168], [10.048, 2.59, 7.603], [7.715, 6.702, 9.734], [5.43, 2.238, 12.514], [9.527, 10.202, 9.065], [7.721, 5.503, 10.848], [0.786, 3.398, 5.567], [3.201, 5.547, 11.873], [1.951, 0.395, 11.868], [9.936, 9.385, 10.38], [3.635, 8.471, 10.538], [0.388, 5.673, 11.242], [2.064, 4.099, 7.904], [3.403, 9.764, 9.618], [2.257, 9.41, 12.544], [1.741, 9.798, 5.931], [8.52, 4.113, 11.043], [8.673, 8.107, 7.373], [3.147, 9.31, 8.129], [10.065, 7.015, 11.444], [4.806, 9.437, 12.742], [6.082, 9.991, 13.578], [3.262, 2.797, 5.865], [2.335, 5.307, 8.975], [7.752, 7.994, 10.768], [7.036, 0.273, 12.396], [6.743, 1.743, 11.72], [3.807, 5.269, 15.217], [0.245, 10.005, 6.465], [4.57, 2.557, 24.406], [2.831, 0.707, 18.765], [9.056, 2.316, 14.057], [2.129, 2.557, 24.466], [9.527, 1.06, 20.272], [3.278, 4.306, 24.04], [9.778, 7.806, 22.452], [1.701, 9.536, 19.242], [0.69, 6.055, 22.942], [9.819, 9.561, 24.402], [5.672, 6.009, 20.733], [2.482, 4.298, 19.019], [8.765, 7.654, 15.343], [8.327, 6.13, 20.369], [3.136, 9.546, 20.689], [9.818, 2.56, 24.404], [7.377, 2.558, 24.459], [3.277, 0.806, 24.04], [7.058, 0.808, 22.641], [3.558, 3.305, 16.688], [8.524, 4.308, 24.033], [4.145, 4.307, 20.338], [2.128, 9.554, 24.465], [0.691, 2.558, 22.936], [9.781, 0.814, 22.448], [1.618, 2.374, 18.996], [4.178, 0.818, 20.371], [7.97, 0.875, 18.913], [5.851, 7.891, 18.987], [8.322, 9.305, 20.146], [3.277, 7.805, 24.042], [5.545, 0.724, 18.876], [1.737, 6.153, 19.085], [5.939, 6.058, 22.932], [7.054, 4.308, 22.642], [8.525, 7.807, 24.034], [8.808, 2.319, 16.6], [6.82, 2.573, 19.041], [4.53, 0.808, 22.454], [10.85, 7.889, 18.74], [7.378, 6.059, 24.457], [4.571, 9.56, 24.411], [9.593, 7.754, 20.369], [4.529, 7.812, 22.455], [4.314, 7.803, 20.355], [8.527, 0.808, 24.031], [1.806, 0.807, 22.65], [0.693, 9.556, 22.935], [10.947, 6.076, 20.802], [9.484, 4.355, 20.297], [5.595, 2.617, 20.695], [5.94, 2.558, 22.933], [10.025, 2.864, 18.937], [6.447, 3.65, 14.821], [11.022, 2.511, 20.88], [1.804, 4.309, 22.654], [2.13, 6.056, 24.472], [4.573, 6.058, 24.408], [10.906, 9.439, 20.832], [7.378, 9.559, 24.46], [0.584, 0.53, 14.693], [5.689, 9.604, 20.783], [9.775, 4.314, 22.449], [4.526, 4.312, 22.452], [9.819, 6.057, 24.413], [8.26, 2.724, 20.645], [1.806, 7.802, 22.653], [7.24, 1.925, 15.368], [5.939, 9.559, 22.936], [6.829, 6.044, 18.945], [1.656, 5.958, 16.896], [7.055, 7.809, 22.643], [9.683, 5.155, 15.951], [8.272, 7.243, 17.852], [8.51, -0.061, 15.352], [1.042, 3.147, 17.043], [6.802, 9.384, 17.164], [9.712, 3.752, 17.202], [10.306, 5.34, 18.527], [1.37, 3.522, 14.396], [6.766, 9.759, 19.075], [7.974, 4.281, 18.508], [5.398, 4.469, 18.654], [9.348, 9.002, 12.922], [6.508, 8.619, 14.42], [6.268, 2.5, 17.051], [9.858, 9.473, 14.748], [10.934, 8.599, 16.018], [5.342, 4.287, 16.292], [5.88, 0.613, 14.692], [10.103, 6.921, 16.885], [10.878, 0.575, 18.87], [7.071, 7.87, 16.1], [6.216, 6.248, 16.66], [2.917, 7.862, 18.805], [3.168, 6.11, 20.6], [10.783, 2.089, 13.746], [2.312, 4.418, 15.879], [3.104, 2.508, 20.527]]}, "run_times": ["melt and quench of 2 cells with the learned potential PET-MAD, 64 runs (171 atoms): 4,089 to 6,558 s each on 4 vCPUs (AMD EPYC).", "r²SCAN relaxation, 128 runs (171 atoms): 105 to 1,025 s each on 16 vCPUs (AMD EPYC, Intel Xeon).", "HSE06 single point, 4 runs (171 atoms): 503 to 756 s each on 16 vCPUs (AMD EPYC)."]}